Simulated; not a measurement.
{"formula": "C4H6MnO5", "space_group": "Pna2_1", "property": "effective masses", "method": {"name": "r²SCAN+U+rVV10 without spin–orbit coupling or phonons, as the bare bands' conductivity masses, averaged over each edge's carriers at 300 K", "program": "The DFT code and BoltzTraP2 26.3.1"}, "notes": ["A carrier's mass is the harmonic mean over directions.", "The distance to the next band is the least at one k-point, among the states within 0.1 eV of the edge.", "The moments are held in their order, which a real crystal may have lost at 300 K. Another order, even of nearly the same energy, can halve or double a heavy mass.", "These masses can depend strongly on the U, and with the same U two codes differed by a quarter in one of our tests. Real carriers in such a crystal may hop as small polarons, which are left out.", "Coordinates of k are in the reciprocal axes of the conventional cell.", "The remaining notes are on the crystal's structure and ground state.", "In our tests on oxides of divalent Mn or Ni, the gap in r²SCAN with a U was mostly too narrow, by up to 1.8 eV.", "r²SCAN+U+rVV10 can choose the wrong magnetic order, or give one to a crystal that really has none."], "caution": "Some of these results are doubtful; see the notes after them.", "values": {"electron_mass_mₑ": 3.0, "electron_masses_by_direction_mₑ": {"along a": 2.7, "along c": 2.8, "along b": 3.7}, "electron_density_of_states_mass_mₑ": 2.7, "effective_density_of_conduction_states_at_300_K_per_cm3": 1.1e+20, "conduction_bottom_at": "Γ", "distance_to_the_next_conduction_band_of_its_spin_eV": 0.11, "hole_mass_mₑ": 26, "hole_masses_by_direction_mₑ": {"along c": 15, "along b": 36, "along a": 44}, "hole_density_of_states_mass_mₑ": 12, "effective_density_of_valence_states_at_300_K_per_cm3": 1.1e+21, "valence_top_at": "zone-boundary point k = (0.5, 0.5, 0)", "distance_to_the_next_valence_band_of_its_spin_eV": 0.0}, "structure": {"cell": {"a": 8.054, "b": 8.24, "c": 9.45}, "sites": [["Mn", "4a", 0.2172, 0.2177, 0], ["H", "4a", -0.0042, 0.3563, 0.2389], ["H", "4a", 0.0302, 0.7528, 0.9839], ["H", "4a", 0.0027, 0.0441, 0.1573], ["H", "4a", 0.1566, 0.1815, 0.405], ["H", "4a", 0.1606, 0.3404, 0.5316], ["H", "4a", 0.1818, -0.0011, 0.2177], ["C", "4a", 0.0345, 0.4484, 0.8824], ["C", "4a", 0.0668, 0.4128, 0.3239], ["C", "4a", 0.0902, 0.2876, 0.4443], ["C", "4a", 0.2375, 0.4595, 0.2661], ["O", "4a", 0.029, 0.6507, 0.4713], ["O", "4a", 0.1205, 0.032, 0.1329], ["O", "4a", 0.1794, 0.0715, 0.82], ["O", "4a", 0.1855, 0.4354, 0.8515], ["O", "4a", 0.2052, 0.8752, 0.6648]], "relaxed_in": "r²SCAN+U+rVV10 (U = 1.7 eV on Mn)", "starting_structure": "a measured one from the Crystallography Open Database"}, "ground_state": {"method": "r²SCAN+U+rVV10", "program": "dft", "energy_above_hull_meV_per_atom": 92, "magnetic_order": "antiferromagnetic"}, "notes_on_the_results": {"on_the_method": {"known_error": "We have no test on magnets or on bands as narrow as its holes', whose masses depend strongly on the functional and the U, and whose real carriers often hop as small polarons."}}, "run_times": {"this_property": ["r²SCAN+U+rVV10 single point with band energies, 5 runs (64 atoms, 72 k-points, spin-polarised): from 1.9 min (bands at 36 k-points) to 6.6 min (bands at 320 k-points) on 16 vCPUs (AMD EPYC), summing to 21 min.", "BoltzTraP2, band interpolation and Boltzmann transport (64 atoms, 14 bands, 342 irreducible k-points): 4 s on 4 vCPUs (AMD EPYC).", "Together these used 5.7 vCPU-hours."]}}